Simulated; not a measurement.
{"material": "amorphous Ge₀.₆Zr₀.₄O₂ on monolayer WS₂", "family": "amorphous insulators on monolayer channels", "design": {"channel": "WS2", "host": "Ge", "guest": "Zr", "share": 0.4, "nitrogen": 0}, "what": "one cell of amorphous Ge₀.₆Zr₀.₄O₂", "formula": "Zr14Ge21O70", "method": "Quenched from the melt with the learned potential PET-MAD, which also gave the vibrations, and relaxed with its cell in r²SCAN (our DFT code). The gap with vibrations is from one snapshot, so its difference from the gap at rest is noisy. A gap is at Γ. It passes over one filled level for every 20 anions, and up to as many empty ones that are spread over fewer than ten atoms. The optical permittivity is from r²SCAN in VASP.", "check_against_measurements": {"summary": "This method failed its check, against 20 barriers for holes by photoemission on MoS₂ and WS₂ of one or more layers. A change of insulator was 1.31 eV off (root mean square), where 0.5 was allowed and predicting no change gives 1.28. The values were 1.0 eV off, and the worst, one each of TiO₂ and ZnO, 2.5 eV. Three changes of channel on silica were 0.95 eV off, against 0.57. Six conduction edges by internal photoemission were from 0.4 eV too low to 1.4 eV too high. These figures are from before hydrogen was tethered to the anions in the melt. The channel's gap, which the barrier for electrons subtracts, is unchecked, as are the density, the permittivity and the bonds.", "properties": {}}, "caveats": ["By our own rule, a cell is partly crystallised if its cations' strongest Bragg peak is over half a perfect crystal's. Glassy ones have 0.15 to 0.4 of it, and some lie between.", "The hybrid's gaps of these glasses can miss those of real films by about 2 eV either way. Silica's is 9.9 eV against a measured 8.9 (Afanas'ev and Stesmans, 2000)."], "quench_ps": 14.4, "partly_crystallised": false, "density_g_cm3": 4.323, "optical_permittivity_zz": 3.378, "gap_ev": {"r2scan": 4.05, "hse06": 5.167, "dielectric_dependent_pbe0": 6.38, "dielectric_dependent_pbe0_with_vibrations": 6.071}, "cations": {"Ge": {"anions_around": 4.048, "median_bond_angstrom": 1.747}, "Zr": {"anions_around": 6.357, "median_bond_angstrom": 2.136}}, "largest_force_left_ev_angstrom": 0.031, "structure_from_learned_potential": {"lattice_angstrom": [[11.51, 0.0, 0.0], [0.0, 11.51, 0.0], [0.0, 0.0, 11.51]], "sites_fractional": [["O", 0.8318, 0.2543, 0.2561], ["Ge", 0.1976, 0.2992, 0.9119], ["Ge", 0.0747, 0.7156, 0.7118], ["O", 0.8026, 0.5558, 0.9859], ["Ge", 0.8705, 0.5689, 0.3672], ["O", 0.7174, 0.0871, 0.5545], ["O", 0.7595, 0.2302, 0.9208], ["Ge", 0.8828, 0.3298, 0.6165], ["O", 0.99, 0.6054, 0.1205], ["O", 0.9284, 0.3937, 0.8438], ["Ge", 0.2935, 0.7389, 0.2711], ["O", 0.5323, 0.8103, 0.1176], ["O", 0.1322, 0.1566, 0.5562], ["Ge", 0.6253, 0.2725, 0.859], ["O", 0.5277, 0.8681, 0.6753], ["O", 0.3748, 0.813, 0.9129], ["O", 0.8227, 0.5002, 0.2358], ["O", 0.3054, 0.7064, 0.1252], ["O", 0.596, 0.1878, 0.7381], ["Ge", 0.8878, 0.4954, 0.094], ["O", 0.2264, 0.4453, 0.901], ["O", 0.8773, 0.2045, 0.716], ["Ge", 0.2932, 0.2458, 0.292], ["O", 0.9698, 0.1184, 0.3514], ["O", 0.1254, 0.082, 0.1784], ["O", 0.153, 0.2953, 0.2656], ["O", 0.0981, 0.2469, 0.0123], ["Zr", 0.0105, 0.218, 0.1904], ["O", 0.2057, 0.6663, 0.7682], ["O", 0.5528, 0.225, 0.9888], ["O", 0.2892, 0.8969, 0.2774], ["Zr", 0.3679, 0.4361, 0.5356], ["Zr", 0.7958, 0.9417, 0.9543], ["Zr", 0.3275, 0.5693, 0.8393], ["O", 0.5189, 0.5862, 0.5247], ["O", 0.9339, 0.0081, 0.568], ["O", 0.7702, 0.9721, 0.7587], ["O", 0.512, 0.9666, 0.3238], ["Zr", 0.6387, 0.9267, 0.2008], ["O", 0.3371, 0.8957, 0.5112], ["Ge", 0.4298, 0.738, 0.0381], ["O", 0.4045, 0.0294, 0.0109], ["O", 0.7724, 0.7996, 0.5648], ["O", 0.4093, 0.7068, 0.3577], ["O", 0.3808, 0.2358, 0.1644], ["O", 0.0275, 0.3798, 0.6161], ["Zr", 0.7846, 0.132, 0.3796], ["Ge", 0.1369, 0.2786, 0.6463], ["O", 0.3622, 0.334, 0.3945], ["O", 0.331, 0.2302, 0.9104], ["Zr", 0.6786, 0.3935, 0.307], ["Ge", 0.1459, 0.9659, 0.267], ["O", 0.114, 0.2383, 0.7942], ["O", 0.5315, 0.3606, 0.5791], ["Zr", 0.9452, 0.7703, 0.1367], ["Zr", 0.8345, 0.5333, 0.8177], ["O", 0.2394, 0.5414, 0.5054], ["Ge", 0.4123, 0.1809, 0.0279], ["O", 0.7914, 0.8509, 0.1249], ["O", 0.9628, 0.8443, 0.9721], ["Zr", 0.6835, 0.8121, 0.7181], ["Zr", 0.603, 0.5008, 0.6648], ["O", 0.0681, 0.865, 0.7449], ["O", 0.447, 0.0772, 0.5446], ["O", 0.6565, 0.3495, 0.1482], ["Zr", 0.9417, 0.233, 0.9096], ["Ge", 0.5414, 0.6366, 0.3827], ["O", 0.7708, 0.9416, 0.3498], ["O", 0.6769, 0.0982, 0.2391], ["Ge", 0.3809, 0.9834, 0.3899], ["O", 0.7104, 0.8131, 0.8884], ["O", 0.8974, 0.1317, 0.069], ["Ge", 0.7702, 0.8067, 0.4168], ["Ge", 0.3268, 0.9558, 0.9019], ["O", 0.8555, 0.2635, 0.4878], ["Ge", 0.0512, 0.9319, 0.8792], ["Ge", 0.1222, 0.6178, 0.4553], ["Ge", 0.0405, 0.0669, 0.4773], ["O", 0.1136, 0.9503, 0.416], ["O", 0.4432, 0.6082, 0.9619], ["O", 0.9534, 0.6459, 0.769], ["O", 0.2909, 0.1028, 0.3532], ["Ge", 0.4112, 0.953, 0.6324], ["O", 0.0079, 0.5259, 0.4103], ["O", 0.0732, 0.8543, 0.1965], ["Zr", 0.7302, 0.1986, 0.1048], ["O", 0.4244, 0.5154, 0.7108], ["O", 0.9521, 0.0461, 0.8665], ["O", 0.8785, 0.7225, 0.3377], ["O", 0.672, 0.0217, 0.0412], ["Ge", 0.8291, 0.0686, 0.6596], ["O", 0.6231, 0.4193, 0.8262], ["O", 0.6916, 0.635, 0.7339], ["O", 0.6417, 0.7499, 0.3516], ["O", 0.639, 0.2479, 0.4068], ["O", 0.2749, 0.3334, 0.6394], ["O", 0.164, 0.6878, 0.3274], ["O", 0.0681, 0.7132, 0.5597], ["Zr", 0.5736, 0.1938, 0.5644], ["O", 0.5529, 0.5143, 0.2974], ["O", 0.9221, 0.3508, 0.0753], ["O", 0.7827, 0.4333, 0.6624], ["O", 0.1816, 0.9706, 0.9438], ["O", 0.3339, 0.9983, 0.7549], ["O", 0.7504, 0.5183, 0.4403]]}, "structure_after_r2scan": {"lattice_angstrom": [[11.384, -0.207, 0.105], [-0.207, 11.671, 0.063], [0.105, 0.063, 11.345]], "sites_fractional": [["O", 0.8505, 0.2308, 0.2504], ["Ge", 0.2047, 0.3004, 0.9118], ["Ge", 0.0848, 0.7127, 0.7229], ["O", 0.7831, 0.5394, 0.9964], ["Ge", 0.8614, 0.5733, 0.3799], ["O", 0.7246, 0.0976, 0.5579], ["O", 0.7613, 0.2274, 0.9111], ["Ge", 0.886, 0.3385, 0.5938], ["O", 0.9702, 0.603, 0.1232], ["O", 0.9333, 0.402, 0.846], ["Ge", 0.2857, 0.7351, 0.2691], ["O", 0.5253, 0.8149, 0.1068], ["O", 0.1476, 0.1311, 0.5762], ["Ge", 0.6324, 0.2821, 0.852], ["O", 0.5187, 0.8578, 0.6866], ["O", 0.3498, 0.832, 0.9175], ["O", 0.816, 0.487, 0.259], ["O", 0.2969, 0.7033, 0.1214], ["O", 0.5813, 0.2022, 0.736], ["Ge", 0.8701, 0.4863, 0.1064], ["O", 0.2416, 0.4434, 0.9056], ["O", 0.8782, 0.2169, 0.7004], ["Ge", 0.297, 0.2382, 0.2972], ["O", 0.9673, 0.1316, 0.3933], ["O", 0.1062, 0.0658, 0.1889], ["O", 0.1572, 0.2836, 0.2681], ["O", 0.0979, 0.2561, 0.015], ["Zr", 0.017, 0.2096, 0.1864], ["O", 0.2177, 0.6543, 0.7604], ["O", 0.5586, 0.247, 0.99], ["O", 0.2818, 0.8904, 0.2826], ["Zr", 0.3773, 0.4382, 0.5318], ["Zr", 0.799, 0.9532, 0.9505], ["Zr", 0.342, 0.5611, 0.8237], ["O", 0.5141, 0.5983, 0.5248], ["O", 0.9365, 0.9951, 0.5983], ["O", 0.7452, 0.9849, 0.7654], ["O", 0.508, 0.9593, 0.3189], ["Zr", 0.6341, 0.9247, 0.1937], ["O", 0.3317, 0.89, 0.517], ["Ge", 0.4163, 0.7496, 0.0277], ["O", 0.4093, 0.0401, 0.0144], ["O", 0.7626, 0.8037, 0.5649], ["O", 0.4043, 0.7037, 0.3517], ["O", 0.3846, 0.2398, 0.1663], ["O", 0.0399, 0.3542, 0.5825], ["Zr", 0.7807, 0.1255, 0.3759], ["Ge", 0.1462, 0.2661, 0.6401], ["O", 0.3683, 0.3247, 0.3985], ["O", 0.3342, 0.2281, 0.9088], ["Zr", 0.6628, 0.3867, 0.339], ["Ge", 0.1367, 0.9505, 0.2747], ["O", 0.1147, 0.247, 0.7942], ["O", 0.5575, 0.3696, 0.5409], ["Zr", 0.9379, 0.7689, 0.1261], ["Zr", 0.8315, 0.5337, 0.8255], ["O", 0.2388, 0.5299, 0.5062], ["Ge", 0.4189, 0.1892, 0.0288], ["O", 0.791, 0.8571, 0.1251], ["O", 0.9686, 0.8608, 0.9704], ["Zr", 0.68, 0.8107, 0.7253], ["Zr", 0.6315, 0.5096, 0.6324], ["O", 0.0985, 0.8614, 0.7508], ["O", 0.4569, 0.0638, 0.5382], ["O", 0.6638, 0.3383, 0.1781], ["Zr", 0.944, 0.2427, 0.9023], ["Ge", 0.537, 0.6396, 0.3765], ["O", 0.7744, 0.9432, 0.3517], ["O", 0.6818, 0.0912, 0.2301], ["Ge", 0.3803, 0.9798, 0.3941], ["O", 0.7291, 0.8092, 0.8905], ["O", 0.8988, 0.1285, 0.0523], ["Ge", 0.7662, 0.8084, 0.4148], ["Ge", 0.324, 0.9762, 0.9036], ["O", 0.8067, 0.3056, 0.4695], ["Ge", 0.0552, 0.9451, 0.8683], ["Ge", 0.1211, 0.6087, 0.4655], ["Ge", 0.0408, 0.0536, 0.4974], ["O", 0.0966, 0.9375, 0.4237], ["O", 0.4459, 0.6315, 0.9414], ["O", 0.9603, 0.6525, 0.7924], ["O", 0.2899, 0.0945, 0.3541], ["Ge", 0.4115, 0.9465, 0.6362], ["O", 0.9929, 0.5255, 0.4307], ["O", 0.0705, 0.8373, 0.2003], ["Zr", 0.7359, 0.2019, 0.1026], ["O", 0.4448, 0.4961, 0.7022], ["O", 0.9489, 0.049, 0.8415], ["O", 0.8732, 0.7217, 0.3401], ["O", 0.6674, 0.0227, 0.0323], ["Ge", 0.8298, 0.0725, 0.6706], ["O", 0.653, 0.4235, 0.8073], ["O", 0.6963, 0.6365, 0.7319], ["O", 0.6389, 0.7539, 0.3406], ["O", 0.6223, 0.2174, 0.3912], ["O", 0.2851, 0.3285, 0.639], ["O", 0.1581, 0.6744, 0.3307], ["O", 0.0717, 0.705, 0.5695], ["Zr", 0.5741, 0.1944, 0.5601], ["O", 0.5448, 0.5092, 0.3064], ["O", 0.9079, 0.3465, 0.076], ["O", 0.8158, 0.4563, 0.6511], ["O", 0.1774, 0.0082, 0.9345], ["O", 0.3457, 0.0147, 0.7546], ["O", 0.7294, 0.5436, 0.4577]]}, "run_times": ["r²SCAN and HSE06 on the channel in our DFT code, 2 runs (3 to 12 atoms): 22 to 28 s each on 16 vCPUs (AMD EPYC, Intel Xeon).", "melt, quench and vibrations of the glass with PET-MAD, 6 runs (105 atoms): 1,312 to 3,438 s each on 4 vCPUs (AMD EPYC, Intel Xeon).", "r²SCAN relaxation of the glass in our DFT code, 6 runs (105 atoms): 125 to 722 s each on 16 vCPUs (AMD EPYC, Intel Xeon).", "levels of the glass in our DFT code, once with HSE06 and twice with dielectric-dependent PBE0, 6 runs (105 atoms): 249 to 643 s each on 16 vCPUs (AMD EPYC, Intel Xeon).", "melt and quench of the film with PET-MAD, 16 runs (132 atoms): 806 to 3,617 s each on 4 vCPUs (AMD EPYC, Intel Xeon).", "relaxation of the sheet on the film with PET-MAD and D3, 16 runs (168 atoms): 382 to 946 s each on 4 vCPUs (AMD EPYC, Intel Xeon).", "r²SCAN+rVV10 relaxation of the stack in our DFT code, 16 runs (168 atoms): 64 to 128 s each on 16 vCPUs (AMD EPYC, Intel Xeon)."]}